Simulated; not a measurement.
{"formula": "Rb2TaNbO6", "space_group": "Fm-3m", "property": "band gap", "method": {"name": "HSE06, without phonons or spin–orbit coupling, but for the values that name the coupling", "program": "dft", "known_error": "In our tests on 25 oxides of early transition metals to which it gave 2 to 4 eV, HSE06 missed the measured gap, mostly an edge of absorption, by 0.4 eV on average, and was usually too wide."}, "notes": ["The change that spin–orbit coupling makes to the gap is from HSE06 made self-consistent with it."], "structure": {"cell": {"a": 8.073}, "sites": [["Rb", "8c", 0.25, 0.25, 0.25], ["Ta", "4a", 0, 0, 0], ["Nb", "4b", 0.5, 0.5, 0.5], ["O", "24e", 0.2497, 0, 0]], "relaxed_in": "r²SCAN", "starting_structure": "a calculated one from the Alexandria database"}, "values": {"band_gap_eV": 3.05, "gap_type": "direct", "valence_top_at": "Γ", "conduction_bottom_at": "Γ", "least_direct_gap_eV": 3.05, "band_gap_with_spin_orbit_eV": 2.97, "least_direct_gap_with_spin_orbit_eV": 2.97}, "ground_state": {"method": "r²SCAN", "program": "dft", "energy_above_hull_meV_per_atom": 38, "band_gap_eV": 2.14, "band_gap_with_spin_orbit_eV": 2.06, "magnetic_order": "none"}, "run_times": {"this_property": ["HSE06 single point, 2 runs (10 atoms): 5 s (3×3×3 k-mesh) and 9 s (4×4×4 k-mesh) on 16 vCPUs (Intel Xeon).", "HSE06+SOC single point (10 atoms, 3×3×3 k-mesh): 18 s on 16 vCPUs (Intel Xeon).", "Together these used 8.5 vCPU-minutes."]}}